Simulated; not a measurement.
{"formula": "CoGaCr2O6", "space_group": "R3", "property": "surface energy and band edges", "of": {"face": "(0 1 -1 2)", "terminations": ["2 O, with Ga at 0.31 Å beneath it as cut", "2 O, with 2 Cr at 0.39 Å beneath it as cut"]}, "method": {"name": "r²SCAN+U (U = 2.3 eV on Co and 1 eV on Cr) on a slab", "program": "dft"}, "notes": ["The cut breaks 7.6 Cr–O (1.96 to 1.98 Å), 3.8 Co–O (1.93 Å) and 3.8 Ga–O (1.91 Å) bonds per nm², for the two new faces together.", "The slab's two sides differ, so its energy and stress are their means, and any pair of numbers is in the order of the terminations.", "With a U, the d or f electrons at a face may have several states, and no other was sought.", "The slab is bare and stoichiometric. A learned potential (PET-OMat) chose its cut.", "The remaining notes are on the crystal's structure and ground state.", "In our tests on oxides, the gap in r²SCAN with a U missed measured ones by 0.5 eV on average, and was about as often too wide as too narrow.", "r²SCAN+U can choose the wrong magnetic order, or give one to a crystal that really has none."], "caution": "Some of these results are doubtful; see the notes after them.", "structure": {"cell": {"a": 4.944, "c": 13.394}, "sites": [["Co", "3a", 0, 0, 0], ["Ga", "3a", 0, 0, 0.4888], ["Cr", "3a", 0, 0, 0.1971], ["Cr", "3a", 0, 0, 0.6915], ["O", "9b", 0.0027, 0.3011, 0.0947], ["O", "9b", 0.0098, 0.6978, 0.5961]], "relaxed_in": "r²SCAN+U (U = 2.3 eV on Co and 1 eV on Cr)", "starting_structure": "a calculated one from the Alexandria database", "slab": {"atoms": 50, "thickness_A": 18.0, "surface_cell": {"a": 4.94, "b": 5.3, "gamma": 90.0}}}, "values": {"mean_surface_energy_J_per_m2": null, "ionisation_energy_eV": null, "electron_affinity_eV": null}, "ground_state": {"method": "r²SCAN+U", "program": "dft", "energy_above_hull_meV_per_atom": 58, "magnetic_order": "ferromagnetic"}, "notes_on_the_results": {"notes": ["As cut, the slab has an electric field inside, from a polar cut or from charge that passes between its sides, and it wasn't relaxed. Another termination of this face needn't have one. Such a field tilts a slab's levels, and makes its energy depend on its thickness. So its figures are unreliable, and none is given as a value."], "on_the_method": {"known_error": "None applies, since it gives no value."}}, "run_times": {"this_property": ["The learned potential PET-OMat, first guess at the structure, which DFT may not use (10 atoms): 14 s on 4 vCPUs (AMD EPYC).", "The learned potential PET-OMat, screening and relaxations of candidate slabs, 5 runs (at most 96 atoms): from 43 s (1 face) to 3.9 min (14 faces) on 16 vCPUs, summing to 9.7 min.", "r²SCAN+U single point, 30 runs (spin-polarised): from 29 s (10 atoms, 336 k-points) to 41 min (60 atoms, 88 k-points, cell with vacuum) on 16 vCPUs, summing to 4.5 h.", "r²SCAN+U single point, 5 runs (10 atoms, spin-polarised): from 80 s (120 k-points) to 97 s (150 k-points) on 4 vCPUs (Intel Xeon), summing to 7.3 min.", "r²SCAN+U single point (120 atoms, 49 k-points, spin-polarised, cell with vacuum): 83 min on 32 vCPUs (Intel Xeon).", "r²SCAN+U relaxation in a fixed cell, 8 runs (spin-polarised, cell with vacuum): from 67 s (30 atoms, 16 k-points, 7 steps) to 33 min (80 atoms, 20 k-points, 7 steps) on 16 vCPUs, summing to 72 min.", "r²SCAN+U single point with band energies, 3 runs (spin-polarised, cell with vacuum): from 9.8 min (50 atoms, 36 k-points, bands at 38 k-points) to 40 min (60 atoms, 88 k-points, bands at 29 k-points) on 16 vCPUs (Intel Xeon), summing to 67 min.", "r²SCAN+U single point with band energies (10 atoms, 100 k-points, bands at 1 k-point, spin-polarised): 74 s on 4 vCPUs (Intel Xeon).", "HSE06 single point with band energies (10 atoms, 100 k-points, bands at 8 k-points, spin-polarised): 48 s on 16 vCPUs (AMD EPYC).", "HSE06 single point, 3 runs (spin-polarised, cell with vacuum): from 12 min (30 atoms, 16 k-points) to 17 min (40 atoms, 15 k-points) on 16 vCPUs, summing to 44 min.", "Together these used 169 vCPU-hours.", "These runs were for 8 cuts of its faces together."]}}